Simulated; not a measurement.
{"formula": "NbV2Rh", "space_group": "P4_2/mmc", "property": "orbital make-up of the electronic states", "method": {"name": "r²SCAN, with Löwdin's projections of the states", "program": "our DFT code", "known_error": "In our tests on 61 crystals, our DFT code and VASP agreed within 0.05 eV on a centre and 1 point on a share nine times in ten, but another choice of orbitals often changes a share by 10 to 60% of itself, and typically moves a centre by 0.1 eV, or by 0.3 for an early metal's d and 0.7 for a metal's p."}, "notes": ["Our DFT code projects the states on free atoms' orbitals, made orthogonal by Löwdin's method, and our own script averages over energy, so counts and shares are approximate.", "A shell's centre is the mean energy of the middle 80% of its filled states, over all its element's atoms, and its marks are the means around their 10% and 90% points. Its count includes its share of the bonds, so a formally empty shell has one too.", "Energies are from the Fermi level, and states are counted down to −12 eV, or −17 for Nb 4d and V 3d. A shell may have gaps between its marks, so its centre is a mean and needn't be a level. Weight in a distant band can pull a mark far out, and the centre too.", "Densities of states are of both spins, and are converged to about 5%, except beside narrow peaks and in dips. Those at the Fermi level are averaged over about 0.1 eV, so beside a steep edge they take in its tail.", "The rest of the states lies in shells that aren't named, such as most elements' outer s, or in no orbital, as between the atoms. Most metals' empty p shells aren't projected on, so their neighbours' counts and shares take in part of that weight."], "structure": {"cell": {"a": 4.865, "c": 4.968}, "sites": [["Nb", "2e", 0, 0, 0.25], ["V", "4k", 0.254, 0.5, 0.5], ["Rh", "2c", 0, 0.5, 0]], "relaxed_in": "r²SCAN", "starting_structure": "a calculated one from the Open Quantum Materials Database"}, "values": {"filled_shells": {"Nb 4d": {"electrons_per_atom": 4.3, "centre_eV": -2.56, "lower_mark_eV": -4.7, "upper_mark_eV": -0.7}, "V 3d": {"electrons_per_atom": 3.9, "centre_eV": -1.7, "lower_mark_eV": -4.0, "upper_mark_eV": -0.5}, "Rh 4d": {"electrons_per_atom": 8.1, "centre_eV": -3.57, "lower_mark_eV": -4.6, "upper_mark_eV": -1.7}}, "states_at_the_fermi_level_per_eV_per_atom": 0.61, "mean_states_per_eV_per_atom_in_ranges_from_the_fermi_level": {"−1.5 to 0 eV": 1.15, "−0.3 to 0 eV": 0.56, "0 to 0.3 eV": 1.18, "0 to 1.5 eV": 1.13}, "shares_at_the_fermi_level_percent": {"V 3d": 59, "Nb 4d": 19, "Rh 4d": 13, "the rest": 9}, "states_at_the_fermi_level_per_eV_per_atom_of_its_element": {"Nb 4d": 0.47, "V 3d": 0.72, "Rh 4d": 0.31}}, "ground_state": {"method": "r²SCAN", "program": "our DFT code", "energy_above_hull_meV_per_atom": 77, "magnetic_order": "none"}, "notes_on_the_results": {"notes": ["Within 1.5 eV of the Fermi level the density of states, per eV and atom and averaged over about 0.1 eV, is highest (1.73) at the lower end of that range. Within 1.5 eV of the Fermi level it is lowest (0.54) at −0.10 eV."]}, "run_times": {"this_property": ["Our DFT code, r²SCAN single point with density of states (8 atoms, 7×7×7 k-mesh, 2,548-point k-mesh for the density of states): 62 s on 4 vCPUs (Intel Xeon)."]}}